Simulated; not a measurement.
{"formula": "La2FeC", "space_group": "Immm", "property": "magnetic moments under pressure", "method": {"name": "r²SCAN+rVV10, from cells of slightly less and more volume with the shape and atoms relaxed, at 0 K", "program": "dft", "known_error": "In our tests of r²SCAN on three strongly magnetic metals, the net moment's fall with pressure was within 12% of the measured one in two of them, but three times too small in YFe₂, and in 29 crystals whose d ln m/d ln V was 1 or more, another meta-GGA found no magnetic order in half, and typically differed by a factor of two in the rest."}, "notes": ["Its molecules, chains or layers are only weakly bound to one another, so the modulus, and any slope per GPa, is rough.", "The remaining notes are on the crystal's structure and ground state.", "r²SCAN puts the magnetic metals Cr, Fe and Co too low in energy beside many of their compounds, so one that has been made can seem unstable, most of all where that element is among its competing phases.", "r²SCAN+rVV10 can give a metal moments that are too large, or that the real one lacks, and can choose the wrong order."], "caution": "The crystal's structure or ground state is in some doubt; see the notes after the results.", "structure": {"cell": {"a": 3.753, "b": 3.704, "c": 14.625}, "sites": [["La", "4i", 0, 0, 0.3771], ["Fe", "2a", 0, 0, 0], ["C", "2b", 0, 0.5, 0.5]], "relaxed_in": "r²SCAN+rVV10", "starting_structure": "a calculated one from the Alexandria database"}, "values": {"log_moment_slope_with_log_volume": 0.47, "hydrostatic_bulk_modulus_GPa": 39.6}, "ground_state": {"method": "r²SCAN+rVV10", "program": "dft", "energy_above_hull_meV_per_atom": 24, "magnetic_order": "antiferromagnetic"}, "notes_on_the_results": {"notes": ["With 2% less and more volume (steps of 0.02 in ln V), and the shape and atoms relaxed, in the same magnetic order, the pressure changes by +0.82 and −0.76 GPa, which is a bulk modulus of 39.6 GPa. Each 1% of volume changes a by 0.14%, b by 0.26% and c by 0.60%.", "The integral of the spin density's size, which is 0.80 μB per atom, changes by −0.91% when squeezed and by +0.96% when stretched, so d ln m/d ln V is 0.47.", "The remaining notes are on the crystal's structure and ground state.", "In its magnetic order, a distortion strains the crystal by up to 0.5% and shifts atoms by up to 0.02 Å, which is averaged out in the structure that is given."]}, "run_times": {"this_property": ["r²SCAN+rVV10 relaxation in a fixed cell, 9 runs (8 atoms, 540 k-points, spin-polarised): from 33 s (1 step) to 57 s (3 steps) on 16 vCPUs (AMD EPYC), summing to 6.1 min."]}}